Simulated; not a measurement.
{"property": "binding energies and charge levels of a defect pair", "host": "zinc-blende GaAs", "formula": "GaAs", "space_group": "F-43m", "defect": "Ga on a site of As next to In on a site of Ga", "symbol": "Ga_As–In_Ga", "method": "The defects' values and the gaps are calculated by DFT, and not measured. The main ones are the hybrid HSE06's, with r²SCAN's beside them where those were obtained. The program is the DFT code, a plane-wave PAW code, at 420 eV, with one mean-value k-point in each supercell. In every functional the cell is held at r²SCAN's lattice, and the host's sites and the distances between them are r²SCAN's. At each charge r²SCAN relaxed many starts in the small cell (sites, bonds made or broken, spins and random moves), and the best of those in the main cell. HSE06 then relaxed the best few at the charges that might be stable, with further starts where a carrier might settle on one atom. In the main cell the lowest states' energies add r²SCAN's change from that k-point to a 2×2×2 mesh. Charged cells have Kumagai and Oba's correction (Phys. Rev. B 89, 195205), by our own code, with the static permittivity. Band edges are the perfect crystal's in the same functional, a hybrid's from a coarse mesh plus r²SCAN's change to a fine one, and they aren't shifted to the measured gap. As a check of the size, r²SCAN's lowest structures were relaxed again in the large cell. There is no spin–orbit coupling, dispersion term or vibrational energy. Each run's spin is collinear and fixed. Open shells with no net spin were tried only on dangling bonds in a covalent crystal, or where some moments had turned over by themselves. Holes on separate anions were mostly tried only with parallel spins, so their net spin is undecided.", "known_error": "Against 60 measured levels of pairs, most of them in Si and none a deep one in an oxide, this method's HSE06 missed by 0.09 eV on average and by at most 0.42, so close levels or spins may be in the wrong order, and 14 of the 60 came out metastable or at or beyond a band's edge. Against 18 measured binding energies HSE06 missed by 0.21 eV on average and by at most 0.74, nearly always binding too strongly. Other functionals' values weren't checked against measurements. Levels in wide-gap oxides and nitrides are probably less sure, since they move with the share of exact exchange. The large cell moved about 95% of r²SCAN's levels and bindings by 0.09 eV or less, though it tends to move a layered host's further. Searching 61 defects again, with three times the random moves, found a lower state in HSE06 for 5 of them, by 0.2 to 0.5 eV, and at 7 of 183 stable charges.", "definitions": "The two parts are nearest neighbours of their kinds of site, and an interstitial lies beside its partner or on an atom beside it. A binding energy is the separate parts' energy less the pair's, so it's positive where they attract. At a fixed charge the parts share it in the cheapest way that their counted states allow, which may leave a hole (h⁺) or an electron (e⁻) to the crystal. At a given Fermi level each has its own stable charge, and electrons come and go at that level. A neutral defect is the lowest of its neutral state and its charged ones with their carriers given to the crystal, at the band's edge or self-trapped. Each charge has the lowest sites, shape and spin that were found for it, so a level may join states on unlike sites. Levels are thermodynamic. Stable charges, structures and unlabelled values are HSE06's. A level at or just beyond an edge is of a localised state, and may lie inside the real gap, above all where HSE06's is too narrow. Another functional's values are for the same charges, from its own valence band, and may lie outside its own gap. They're left out where no such state was obtained in it, or its lowest isn't counted. A state isn't counted if a carrier has over 30% of its weight spread on the far half of the atoms, so shallow, hydrogen-like levels are missing, and such a donor or acceptor shows as charged across the gap. Nor is one in which the host breaks down at an extreme charge, by joining its anions with more holes than the parts bring or by further atoms leaving their sites, though most that have a milder charge's shape do count, as do most pairs with v_O at +2. Such states weren't searched in full. A state's energy is its cell's less the perfect cell's, with its electrons exchanged at the valence band's top and no reservoir for its atoms. Its nearest atoms are in Å from its middle. An atom's moment is the spin in its share of the cell, which can be a neighbour's dangling bond's. A small v is a vacancy.", "notes_with_values_in_HSE06_unless_they_name_another_method": ["Some of these results are doubtful; see the notes after them."], "band_gap_eV": {"HSE06": 1.35, "r2SCAN": 0.96}, "binding_energies": {"at_fixed_charge": [{"reaction": "Ga_As(+1) + In_Ga(0) → Ga_As–In_Ga(+1)", "binding_eV": {"HSE06": 0.07, "r2SCAN": 0.1, "r2SCAN_in_the_large_cell": 0.11}}, {"reaction": "Ga_As(0) + In_Ga(0) → Ga_As–In_Ga(0)", "binding_eV": {"HSE06": 0.16, "r2SCAN": 0.11, "r2SCAN_in_the_large_cell": 0.15}}, {"reaction": "Ga_As(-1) + In_Ga(0) → Ga_As–In_Ga(-1)", "binding_eV": {"HSE06": 0.09, "r2SCAN": 0.07, "r2SCAN_in_the_large_cell": 0.07}}, {"reaction": "Ga_As(-2) + In_Ga(0) → Ga_As–In_Ga(-2)", "binding_eV": {"HSE06": -0.11, "r2SCAN": -0.12, "r2SCAN_in_the_large_cell": -0.12}}], "by_fermi_level_in_HSE06": [{"fermi_level": "the valence band's top", "reaction": "Ga_As(+1) + In_Ga(0) → Ga_As–In_Ga(+1)", "binding_eV": {"HSE06": 0.07}}, {"fermi_level": "mid-gap", "reaction": "Ga_As(-1) + In_Ga(0) → Ga_As–In_Ga(-1)", "binding_eV": {"HSE06": 0.09}}, {"fermi_level": "the conduction band's bottom", "reaction": "Ga_As(-2) + In_Ga(0) → Ga_As–In_Ga(-2)", "binding_eV": {"HSE06": -0.11}}], "between_neutral_defects_in_HSE06": {"binding_eV": {"HSE06": 0.16}, "with_their_carriers_in_the_crystal": []}, "further_apart_in_r2SCAN": {"charge": -2, "about": "Some pairings beyond nearest neighbours, on the nearest pair's kinds of site, each relaxed once at its spin, with no search. A negative energy means that it's bound more strongly.", "pairings": [{"sites_apart_Å": 4.7, "energy_above_the_nearest_pair_eV": {"r2SCAN": -0.16}}]}}, "stable_charges_in_HSE06": [1, 0, -1, -2], "charge_transition_levels": [{"transition": "(+1/0)", "above_valence_band_eV": {"HSE06": 0.11, "r2SCAN": -0.01, "r2SCAN_in_the_large_cell": 0.0}, "below_conduction_band_in_HSE06_eV": 1.24}, {"transition": "(0/-1)", "above_valence_band_eV": {"HSE06": 0.5, "r2SCAN": 0.3, "r2SCAN_in_the_large_cell": 0.32}, "below_conduction_band_in_HSE06_eV": 0.85}, {"transition": "(-1/-2)", "above_valence_band_eV": {"HSE06": 0.92, "r2SCAN": 0.72, "r2SCAN_in_the_large_cell": 0.73}, "below_conduction_band_in_HSE06_eV": 0.43}], "parts_alone": {"Ga_As": {"stable_charges_in_HSE06": [1, 0, -1, -2], "charge_transition_levels": [{"transition": "(+1/0)", "above_valence_band_eV": {"HSE06": 0.2, "r2SCAN": 0.0, "r2SCAN_in_the_large_cell": 0.04}, "below_conduction_band_in_HSE06_eV": 1.15}, {"transition": "(0/-1)", "above_valence_band_eV": {"HSE06": 0.44, "r2SCAN": 0.26, "r2SCAN_in_the_large_cell": 0.23}, "below_conduction_band_in_HSE06_eV": 0.91}, {"transition": "(-1/-2)", "above_valence_band_eV": {"HSE06": 0.71, "r2SCAN": 0.53, "r2SCAN_in_the_large_cell": 0.54}, "below_conduction_band_in_HSE06_eV": 0.63}]}, "In_Ga": {"stable_charges_in_HSE06": [0], "charge_transition_levels": []}}, "states": [{"method": "HSE06, with r²SCAN's change to the finer mesh in its energy", "charge": 2, "stable_for_fermi_levels_eV": null, "net_spin_μB": 2, "structure": "One Ga lies 0.40 Å from a 4-fold site of As, with 3 Ga at 2.54 to 2.56 Å and 1 In at 3.06 Å. One In lies on a 4-fold site of Ga, with 3 As at 2.56 Å and 1 Ga at 3.06 Å. Those two atoms are 3.06 Å apart. Its largest moments, in μB, are 0.51 on Ga, 0.19 on Ga, 0.15 on Ga and 0.15 on Ga.", "energy_eV": {"HSE06": -741.411}, "of_which_Kumagai_Oba_correction_eV": 0.324}, {"method": "HSE06, with r²SCAN's change to the finer mesh in its energy", "charge": 1, "stable_for_fermi_levels_eV": [0.0, 0.11], "net_spin_μB": 1, "structure": "One Ga lies 0.36 Å from a 4-fold site of As, with 3 Ga at 2.39 to 2.50 Å and 1 In at 2.98 Å. One In lies on a 4-fold site of Ga, with 3 As at 2.55 to 2.57 Å and 1 Ga at 2.98 Å. Those two atoms are 2.98 Å apart. Its largest moments, in μB, are 0.22 on Ga, 0.13 on Ga and 0.12 on Ga.", "energy_eV": {"HSE06": -741.528}, "of_which_Kumagai_Oba_correction_eV": 0.082, "nearest_atoms": ["Ga 0.88 0.81 0.88", "In -0.88 -0.81 -0.88", "Ga 2.09 -0.85 2.10", "Ga 2.03 2.14 -0.89", "Ga -0.89 2.14 2.04", "As -2.28 0.81 -2.27", "As 0.79 -2.23 -2.23", "As -2.23 -2.23 0.79"], "next_state_found": {"method": "HSE06, with r²SCAN's change to the finer mesh in its energy", "higher_by_eV": {"HSE06": 0.03}, "net_spin_μB": 3, "structure": "One Ga lies on a 4-fold site of As, with 3 Ga at 2.54 to 2.57 Å and 1 In at 2.69 Å. One In lies on a 4-fold site of Ga, with 3 As at 2.59 Å and 1 Ga at 2.69 Å. Those two atoms are 2.69 Å apart. Its largest moments, in μB, are 0.80 on Ga, 0.22 on Ga, 0.21 on In, 0.19 on Ga and 0.19 on Ga."}}, {"method": "HSE06, with r²SCAN's change to the finer mesh in its energy", "charge": 0, "stable_for_fermi_levels_eV": [0.11, 0.5], "net_spin_μB": 0, "structure": "One In lies on a 4-fold site of Ga, with 3 As at 2.56 to 2.58 Å and 1 Ga at 2.90 Å. One Ga lies 0.33 Å from a 4-fold site of As, with 3 Ga at 2.38 to 2.40 Å and 1 In at 2.90 Å. Those two atoms are 2.90 Å apart.", "energy_eV": {"HSE06": -741.417}, "of_which_Kumagai_Oba_correction_eV": 0, "nearest_atoms": ["In -0.85 -0.80 -0.86", "Ga 0.85 0.80 0.86", "Ga 2.08 -0.83 2.08", "Ga -0.88 1.98 2.03", "Ga 2.02 1.97 -0.88", "As -2.28 0.79 -2.27", "As 0.79 -2.24 -2.22", "As -2.22 -2.24 0.79"], "next_state_found": {"method": "HSE06, with r²SCAN's change to the finer mesh in its energy", "higher_by_eV": {"HSE06": 0.1}, "net_spin_μB": 2, "structure": "One Ga lies on a 4-fold site of As, with 3 Ga at 2.39 to 2.49 Å and 1 In at 2.67 Å. One In lies on a 4-fold site of Ga, with 3 As at 2.58 to 2.60 Å and 1 Ga at 2.67 Å. Those two atoms are 2.67 Å apart. Its largest moments, in μB, are 0.51 on Ga, 0.21 on In, 0.17 on Ga and 0.16 on Ga."}}, {"method": "HSE06, with r²SCAN's change to the finer mesh in its energy", "charge": -1, "stable_for_fermi_levels_eV": [0.5, 0.92], "net_spin_μB": 1, "structure": "One In lies on a 4-fold site of Ga, with 3 As at 2.59 to 2.60 Å and 1 Ga at 2.66 Å. One Ga lies on a 4-fold site of As, with 3 Ga at 2.37 to 2.38 Å and 1 In at 2.66 Å. Those two atoms are 2.66 Å apart. Its largest moments, in μB, are 0.26 on Ga and 0.23 on In.", "energy_eV": {"HSE06": -740.914}, "of_which_Kumagai_Oba_correction_eV": 0.08, "nearest_atoms": ["In -0.77 -0.76 -0.78", "Ga 0.77 0.76 0.78", "Ga 2.03 -0.82 2.03", "Ga -0.84 1.99 2.02", "Ga 2.01 1.99 -0.84", "As -2.28 0.72 -2.28", "As 0.72 -2.28 -2.27", "As -2.27 -2.27 0.72"]}, {"method": "HSE06, with r²SCAN's change to the finer mesh in its energy", "charge": -2, "stable_for_fermi_levels_eV": [0.92, 1.35], "net_spin_μB": 0, "structure": "One Ga lies on a 4-fold site of As, with 3 Ga at 2.35 Å and 1 In at 2.51 Å. One In lies on a 4-fold site of Ga, with 1 Ga at 2.51 Å and 3 As at 2.62 Å. Those two atoms are 2.51 Å apart.", "energy_eV": {"HSE06": -739.996}, "of_which_Kumagai_Oba_correction_eV": 0.331, "nearest_atoms": ["Ga -0.72 0.72 -0.72", "In 0.72 -0.72 0.72", "Ga -2.00 2.00 0.78", "Ga -2.01 -0.78 -2.00", "Ga 0.78 2.00 -2.00", "As 2.30 0.66 2.30", "As -0.66 -2.30 2.30", "As 2.30 -2.30 -0.66"]}], "search": {"charges_tried": [-4, -3, -2, -1, 0, 1, 2, 3, 4], "r2SCAN_relaxations_in_the_small_cell": 391, "r2SCAN_relaxations_in_the_main_cell": 40, "HSE06_relaxations": 17}, "host_crystal": {"lattice": "relaxed in r²SCAN", "primitive_cell_Å": ["2.8335 -2.8335 0.0000", "-2.8335 0.0000 -2.8333", "2.8335 2.8335 0.0000"], "atoms_Å": ["Ga 0.0000 0.0000 0.0000", "As 1.4167 -1.4167 -1.4167"], "static_permittivity_in_r2SCAN_xx_yy_zz": [13.6, 13.6, 13.6], "supercells": {"small": {"atoms": 64, "nearest_image_Å": 11.3}, "main": {"atoms": 216, "nearest_image_Å": 17.0, "matrix": [[3, 6, 3], [3, 0, 3], [3, 0, -3]], "k_point": [0.23, -0.23, -0.25]}, "large": {"atoms": 440, "nearest_image_Å": 23.7}}}, "notes_on_the_results": {"notes_with_values_in_HSE06_unless_they_name_another_method": ["Ga_As–In_Ga(+1) has another spin within 0.1 eV, so its spin is undecided.", "Ga_As–In_Ga(0) has another spin within 0.1 eV, so its spin is undecided.", "Ga_As(+1) has another spin within 0.1 eV, so its spin is undecided.", "Ga_As(0) has another spin within 0.1 eV, so its spin is undecided."]}, "run_times": ["search of many r²SCAN relaxations, four at a time, in the small cell, 12 runs (64 atoms): 1,029 to 2,534 s each on 16 vCPUs (AMD EPYC).", "r²SCAN relaxation, in the main cell: 72 s on 32 vCPUs (AMD EPYC).", "r²SCAN relaxation, in the main cell, 41 runs: 6 to 34 s each on one H100.", "HSE06 band edges, in the primitive cell (2 atoms): 15 s on 32 vCPUs (AMD EPYC).", "r²SCAN band edges, in the primitive cell, 2 runs (2 atoms): 6 to 25 s each on 32 vCPUs (AMD EPYC).", "HSE06 relaxation, in the main cell, 18 runs: 16 to 69 s each on one H100.", "r²SCAN single point, in the main cell on 2×2×2 k-points: 273 s on 32 vCPUs (AMD EPYC).", "r²SCAN single point, in the main cell on 2×2×2 k-points, 23 runs: 11 to 25 s each on one H100.", "r²SCAN single point, in the main cell, 10 runs: 5 to 9 s each on one H100.", "r²SCAN relaxation, in the large cell, 6 runs: 14 to 99 s each on one H100."]}